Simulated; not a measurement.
{"material": "amorphous Ge₃₉Te₃₄S₂₇", "family": "infrared chalcogenide glasses", "design": {"base": "Ge", "second": "Te", "second_percent": 34, "third": "S", "third_percent": 27, "fourth": null, "fourth_percent": 0}, "nominal_atomic_percent": {"Ge": 39.0, "S": 27.0, "Te": 34.0}, "method": "One cell of this glass, which learned potentials quenched from the melt and DFT then relaxed. One cell's values scatter about the glass's. The melts were cooled under a load, which was chosen to bring six trial glasses near their measured densities. So fast a quench leaves more disorder than a real glass has, and the composition may really crystallise or unmix. VASP then calculated the cells in r²SCAN+rVV10 at one k-point, without spin. A cell counts as relaxed if no force is over 0.15 eV/Å. A learned potential proposes how the ions follow a strain or a field, and directions in which it slides are pinned. That can leave one cell's modulus a fifth too high. The moduli are Voigt's averages, an upper bound. Neighbours are counted within 0.4 Å of the sum of their covalent radii but not across four-membered rings, and their means are over the atoms. The mean bond length averages each kind of bond's median. The formation energy is from the elements' crystals and molecules, whose runs had their own cutoff and k-meshes, with no correction. The electrons' responses are plain r²SCAN's. The spectrum is of independent electrons on a finer mesh, with the empty bands raised by HSE06's shift. Tauc's line is fitted where α is 100,000 to 400,000 per cm. The index is at 1550 nm, from that spectrum alone. The index leaves out the defects' absorption, below the Tauc gap or under 0.25 eV in r²SCAN. A nearly gapless cell's index can be a fifth from the others'.", "check_against_measurements": {"summary": "Against measurements on chalcogenide films and glasses, this method's mean error, and its root-mean-square error in a change, were: density 3% low and 4% (32 cases, and 1 with no value); Young's modulus 14% low and 20% (32 cases); index 7% high and 11% (18 cases); dielectric constant κ 4% high and 24% (8 cases, and 2 with no value); Tauc gap 22% low and 29% (27 cases). Over amorphous materials of all sorts, they were 1% high and 2% for 50 bond lengths, and 1% high and 13% for 53 coordination numbers. Between like materials the Tauc gap did no better than predicting no change. There were too few cases to judge dielectric constant κ. No formation energy or thermal conductivity was compared.", "properties": {"density": {"bar": "met", "least_change_taken_as_resolved": "10%"}, "Young's modulus": {"bar": "missed, with an error in a change of 20%, against a bar of 13% and 44% for predicting no change", "least_change_taken_as_resolved": "22%"}, "refractive index": {"bar": "missed, with an error in a change of 11%, against a bar of 3.5% and 22% for predicting no change", "least_change_taken_as_resolved": "13%"}, "mean bond length": {"bar": "missed, with an error in a change of 2.7% among films, against a bar of 2% and 22% for predicting no change", "least_change_taken_as_resolved": "4%"}, "mean coordination number": {"bar": "missed, with an error in a change of 13% (15% among films), against a bar of 10% and 69% for predicting no change", "least_change_taken_as_resolved": "17%"}}, "failed": {"Tauc gap, between like materials": "an error in a change of 29%, against a bar of 9% and 24% for predicting no change"}}, "atoms_in_the_cell": {"Ge": 39, "S": 27, "Te": 34}, "density_g_per_cm3": 4.55, "youngs_modulus_gpa": 23.62, "mean_coordination": 2.78, "mean_bond_length_angstrom": 2.494, "formation_energy_ev_per_atom": -0.068, "bulk_modulus_gpa": 16.009, "shear_modulus_gpa": 9.417, "failures": [], "structure_from_the_learned_potential": {"cubic_cell_side_angstrom": 14.263, "positions_angstrom": {"Ge": [[0.434, 4.868, 11.482], [10.215, 13.941, 1.57], [2.875, 3.033, 12.552], [8.381, 2.486, 1.852], [10.681, 9.096, 10.206], [7.69, 10.776, 9.274], [13.096, 6.557, 2.375], [5.047, 5.116, 14.14], [0.193, 13.936, 10.489], [7.354, 3.821, 7.766], [14.081, 11.023, 7.776], [7.832, 7.293, 10.417], [2.406, 11.361, 13.963], [10.059, 8.206, 3.593], [5.651, 12.989, 6.672], [14.166, 10.571, 11.489], [2.614, 0.981, 14.141], [0.309, 7.775, 7.358], [4.844, 11.104, 3.37], [13.785, 0.851, 7.255], [7.183, 9.458, 5.548], [5.267, 7.075, 7.841], [10.478, 1.635, 7.834], [13.236, 9.583, 4.576], [13.077, 8.008, 11.416], [10.68, 6.206, 12.507], [4.622, 3.323, 1.626], [13.955, 3.308, 14.204], [11.445, 1.817, 4.464], [5.01, 8.317, 1.208], [4.906, 11.539, 14.256], [5.149, 11.215, 9.995], [4.248, 5.707, 4.234], [0.726, 5.997, 3.961], [0.958, 4.437, 5.906], [8.537, 13.101, 12.327], [3.445, 4.55, 6.345], [13.402, 12.34, 0.949], [7.882, 6.132, 1.639]], "S": [[11.467, 6.695, 10.268], [12.49, 7.318, 13.467], [2.64, 2.347, 1.751], [3.93, 7.077, 14.01], [7.28, 5.489, 13.88], [6.969, 10.452, 3.557], [9.396, 7.755, 1.472], [3.239, 6.116, 7.957], [11.635, 6.744, 4.222], [1.4, 4.727, 13.6], [8.637, 7.781, 5.298], [6.129, 7.089, 2.715], [5.113, 12.758, 1.864], [13.15, 12.098, 9.535], [8.657, 8.675, 8.732], [4.657, 4.334, 12.089], [0.305, 1.233, 13.793], [5.246, 9.013, 6.592], [5.405, 3.798, 3.626], [0.792, 6.95, 10.887], [8.783, 4.465, 2.844], [2.528, 5.548, 2.715], [12.286, 13.649, 2.408], [5.09, 13.259, 8.809], [3.567, 9.451, 2.49], [6.237, 9.744, 0.006], [6.632, 5.815, 6.705]], "Te": [[6.316, 1.705, 0.524], [1.679, 14.026, 8.118], [9.057, 11.97, 0.388], [1.593, 12.858, 1.67], [0.12, 2.116, 5.051], [1.766, 3.105, 10.147], [1.682, 9.493, 8.825], [12.844, 3.856, 2.196], [5.93, 1.167, 5.713], [1.572, 8.206, 5.141], [10.246, 3.596, 6.178], [13.075, 9.83, 1.623], [2.296, 12.317, 11.524], [8.23, 1.022, 8.995], [10.335, 1.897, 0.187], [0.968, 9.186, 13.988], [12.284, 9.125, 7.326], [12.574, 12.464, 12.78], [9.037, 1.375, 11.752], [0.094, 11.952, 5.346], [10.754, 10.686, 3.541], [11.53, 13.911, 6.397], [8.371, 4.782, 10.131], [13.699, 5.365, 7.792], [8.973, 8.587, 12.34], [8.805, 0.566, 3.641], [4.656, 2.573, 7.772], [5.829, 12.938, 12.162], [3.553, 11.966, 5.434], [9.777, 12.007, 10.301], [5.312, 7.697, 10.367], [12.657, 2.089, 9.257], [8.104, 11.676, 6.773], [12.377, 3.823, 12.166]]}}, "structure_relaxed_by_dft": {"cubic_cell_side_angstrom": 14.314, "positions_angstrom": {"Ge": [[0.449, 4.9, 11.507], [10.277, 14.009, 1.552], [2.864, 3.034, 12.625], [8.385, 2.534, 1.87], [10.717, 9.1, 10.241], [7.7, 10.735, 9.272], [13.21, 6.602, 2.475], [5.099, 5.12, 14.233], [0.072, 13.993, 10.597], [7.421, 3.896, 7.844], [14.125, 11.075, 7.825], [7.809, 7.345, 10.459], [2.382, 11.43, 13.953], [10.115, 8.222, 3.585], [5.705, 13.059, 6.664], [14.171, 10.638, 11.449], [2.678, 1.009, 14.265], [0.269, 7.788, 7.416], [4.854, 11.123, 3.341], [13.897, 0.825, 7.281], [7.171, 9.429, 5.523], [5.231, 7.109, 7.871], [10.5, 1.573, 7.8], [13.298, 9.547, 4.608], [13.073, 8.056, 11.537], [10.661, 6.206, 12.615], [4.64, 3.403, 1.708], [14.025, 3.328, 14.265], [11.624, 1.81, 4.471], [5.056, 8.329, 1.204], [4.885, 11.529, 14.276], [5.131, 11.241, 9.968], [4.303, 5.837, 4.329], [0.777, 6.002, 4.044], [0.967, 4.42, 5.99], [8.54, 13.104, 12.376], [3.441, 4.521, 6.37], [13.462, 12.404, 0.892], [7.961, 6.169, 1.614]], "S": [[11.487, 6.728, 10.366], [12.484, 7.302, 13.57], [2.627, 2.486, 1.765], [3.978, 7.08, 14.049], [7.344, 5.474, 13.925], [6.984, 10.484, 3.552], [9.501, 7.777, 1.454], [3.235, 6.11, 8.012], [11.662, 6.772, 4.288], [1.406, 4.754, 13.633], [8.658, 7.773, 5.253], [6.194, 7.097, 2.689], [5.15, 12.776, 1.832], [13.12, 12.157, 9.535], [8.676, 8.656, 8.732], [4.712, 4.273, 12.202], [0.357, 1.247, 13.864], [5.213, 9.007, 6.529], [5.466, 3.874, 3.686], [0.753, 7.004, 10.955], [8.835, 4.507, 2.86], [2.581, 5.722, 2.739], [12.364, 13.742, 2.354], [5.15, 13.298, 8.799], [3.584, 9.461, 2.467], [6.269, 9.764, 14.298], [6.73, 5.906, 6.847]], "Te": [[6.312, 1.727, 0.575], [1.693, 14.004, 8.205], [9.138, 12.002, 0.39], [1.619, 12.898, 1.663], [0.17, 2.083, 5.061], [1.81, 3.164, 10.155], [1.665, 9.526, 8.885], [12.92, 3.89, 2.207], [5.885, 1.201, 5.65], [1.606, 8.225, 5.238], [10.278, 3.541, 6.156], [13.088, 9.899, 1.643], [2.322, 12.53, 11.578], [8.232, 0.99, 9.0], [10.323, 1.915, 0.164], [0.967, 9.265, 14.001], [12.3, 9.187, 7.381], [12.562, 12.586, 12.784], [9.005, 1.341, 11.728], [0.088, 11.96, 5.375], [10.814, 10.718, 3.548], [11.646, 13.941, 6.365], [8.289, 4.823, 10.273], [13.7, 5.381, 7.856], [8.985, 8.637, 12.373], [8.898, 0.586, 3.634], [4.766, 2.58, 7.8], [5.837, 12.919, 12.188], [3.59, 12.038, 5.415], [9.754, 12.004, 10.341], [5.277, 7.768, 10.401], [12.662, 2.057, 9.246], [8.106, 11.645, 6.747], [12.464, 3.819, 12.186]]}}, "run_times": ["melt and quench on a learned NEP in LAMMPS, and an anneal on PET-MAD-S 1.6, 6 runs (100 atoms): 951 to 1,048 s each on 4 vCPUs (AMD EPYC).", "r²SCAN+rVV10 relaxation in VASP, 6 runs (100 atoms): 575 to 2,766 s each on 16 vCPUs (AMD EPYC, Intel Xeon).", "r²SCAN response to a field in VASP, 3 runs (100 atoms): 2,961 to 6,468 s each on 16 vCPUs (AMD EPYC).", "r²SCAN+rVV10 force constants in VASP, 3 runs (100 atoms): 851 to 900 s each on 16 vCPUs (AMD EPYC).", "r²SCAN+rVV10 elastic constants in VASP, 6 runs (100 atoms): 983 to 1,604 s each on 16 vCPUs (AMD EPYC).", "HSE06 levels in VASP, 4 runs (100 atoms): 170 to 237 s each on 16 vCPUs (AMD EPYC).", "r²SCAN optical spectrum in VASP, 4 runs (100 atoms): 517 to 870 s each on 16 vCPUs (AMD EPYC, Intel Xeon).", "r²SCAN response to a field in VASP, with no result: 158 s on 16 vCPUs (AMD EPYC)."]}